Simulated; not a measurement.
{"material": "amorphous La₀.₉Sc₀.₁O₁.₅ on Ga₂AsP", "family": "amorphous insulators on silicon, germanium and other cubic channels", "design": {"channel": "Ga2AsP", "host": "La", "guest": "Sc", "share": 0.1, "nitrogen": 0}, "what": "one periodic stack of amorphous La₀.₉Sc₀.₁O₁.₅ and Ga₂AsP(001), with two interfaces", "formula": "Ga48La40Sc4As20O78P20", "method": "A stack is periodic, with two abrupt interfaces on Ga₂AsP(001), and has no native oxide, interlayer, hydrogen or fixed charge. Both of the channel's faces end in Ga. The insulator has just enough extra anions to take the electrons of the faces' cut bonds. The channel is an unstrained, ordered cell of eight atoms, and not a random alloy. The insulator was melted and quenched between the faces by the learned potential PET-MAD, with every mass set to 25 u, under restraints that keep the channel whole, its back bonds free of anions, the anions apart and the film unpolarised. Then r²SCAN relaxed it for up to about eight steps at one k-point, with the channel's inner planes held, and lined up the two sides by the potentials at their atoms. The insulator's edges are medians over 6 cells of the glass alone, which PET-MAD quenched and r²SCAN relaxed. They are from PBE0 with 1/ε∞ of exact exchange, in one snapshot of PET-MAD's zero-point and 300 K vibrations. The channel's edges are HSE06's at r²SCAN's lattice, with the valence edge raised as spin–orbit coupling raises r²SCAN's. The code is our DFT code, but for the channel's lattice and spin–orbit shift and the glass's ε∞, which are VASP's.", "check_against_measurements": {"summary": "This method failed its check, against internal photoemission from one group on 12 channels and photoemission from seven groups on silicon. Between channels, a change in the insulator's conduction edge over the channel's valence edge was 0.68 eV off (root mean square), where 0.5 was allowed and predicting no change gives 0.70. A change of insulator was 0.69 eV off for electrons, against 0.64, and 0.87 for holes, against 0.92. Without silica, both were about twice as far off as predicting no change. Against internal photoemission, the conduction edges of insulators other than silica lay 0.5 eV too low on silicon, on average, and 0.5 eV too high on germanium. Barriers for holes were 0.7 eV too high on average, and Al₂O₃'s and HfO₂'s on silicon 0.9 to 2.3 eV too high. Nine of the alloy channels weren't compared, SiGe among them. The channel's gap, which the barrier for electrons subtracts, is unchecked, as are the density, the permittivity and the bonds.", "properties": {}}, "caveats": ["The potential feels no long-range field, and it sets where the ions near the interface end up, and so the interface's dipole. Melting eight pairs again in r²SCAN moved their mean barriers by up to 0.7 eV, and the standard errors leave that out.", "A stack has a gap if r²SCAN gives it over 0.3 eV at its one k-point. The others are averaged in, and the mean is unsound if they are the majority.", "By our own rule, a cell is partly crystallised if its cations' strongest Bragg peak is over half a perfect crystal's. Glassy ones have 0.15 to 0.4 of it, and some lie between.", "The hybrid's gaps of these glasses can miss those of real films by about 2 eV either way. Silica's is 9.9 eV against a measured 8.9 (Afanas'ev and Stesmans, 2000)."], "this_stack": {"electron_barrier_ev": 1.156, "hole_barrier_ev": 2.021, "r2scan_gap_at_one_k_point_ev": 1.977}, "mean_of_all_stacks": {"electron_barrier_ev": 1.452, "hole_barrier_ev": 1.725, "percent_with_a_gap": 90.0}, "partly_crystallised": false, "strongest_bragg_peak_of_the_cations": 0.251, "mean_atom_of_the_channel_faces": {"bonds_to_insulator_anions": 1.938, "bonds_to_insulator_cations": 0.062, "bonds_along_the_face": 0.0, "share_with_under_four_bonds": 0.062}, "largest_force_left_ev_angstrom": 0.215, "quench_ps": 13.8, "structure_from_learned_potential": {"lattice_angstrom": [[11.115, 0.0, 0.0], [0.0, 11.115, 0.0], [0.0, 0.0, 33.128]], "sites_fractional": [["Ga", 0.0135, 0.0205, 0.4206], ["Ga", 0.2444, 0.238, 0.4215], ["Ga", 0.9875, 0.489, 0.4217], ["Ga", 0.2818, 0.7742, 0.4033], ["Ga", 0.4863, 0.9695, 0.4196], ["Ga", 0.7721, 0.2691, 0.4256], ["Ga", 0.5493, 0.4974, 0.4266], ["Ga", 0.7361, 0.7329, 0.4125], ["P", 0.1296, 0.3774, 0.3814], ["As", 0.3828, 0.1234, 0.3793], ["P", 0.1183, 0.8743, 0.378], ["As", 0.3877, 0.6044, 0.3807], ["P", 0.6375, 0.3704, 0.3789], ["As", 0.8705, 0.1248, 0.3794], ["P", 0.6213, 0.8701, 0.3758], ["As", 0.8799, 0.6189, 0.3751], ["Ga", 0.0058, 0.2512, 0.3376], ["Ga", 0.2481, 0.0047, 0.3358], ["Ga", 0.0042, 0.7482, 0.3344], ["Ga", 0.2453, 0.4978, 0.3366], ["Ga", 0.5081, 0.2502, 0.3367], ["Ga", 0.7444, 0.0, 0.3357], ["Ga", 0.5013, 0.7431, 0.335], ["Ga", 0.7461, 0.498, 0.3346], ["P", 0.125, 0.125, 0.2936], ["As", 0.375, 0.375, 0.2936], ["P", 0.125, 0.625, 0.2936], ["As", 0.375, 0.875, 0.2936], ["P", 0.625, 0.125, 0.2936], ["As", 0.875, 0.375, 0.2936], ["P", 0.625, 0.625, 0.2936], ["As", 0.875, 0.875, 0.2936], ["Ga", 0.0044, 0.0, 0.2516], ["Ga", 0.2456, 0.25, 0.2516], ["Ga", 0.0044, 0.5, 0.2516], ["Ga", 0.2456, 0.75, 0.2516], ["Ga", 0.5044, 0.0, 0.2516], ["Ga", 0.7456, 0.25, 0.2516], ["Ga", 0.5044, 0.5, 0.2516], ["Ga", 0.7456, 0.75, 0.2516], ["P", 0.125, 0.375, 0.2097], ["As", 0.375, 0.125, 0.2097], ["P", 0.125, 0.875, 0.2097], ["As", 0.375, 0.625, 0.2097], ["P", 0.625, 0.375, 0.2097], ["As", 0.875, 0.125, 0.2097], ["P", 0.625, 0.875, 0.2097], ["As", 0.875, 0.625, 0.2097], ["Ga", 0.0044, 0.25, 0.1678], ["Ga", 0.2456, 0.0, 0.1678], ["Ga", 0.0044, 0.75, 0.1678], ["Ga", 0.2456, 0.5, 0.1678], ["Ga", 0.5044, 0.25, 0.1678], ["Ga", 0.7456, 0.0, 0.1678], ["Ga", 0.5044, 0.75, 0.1678], ["Ga", 0.7456, 0.5, 0.1678], ["P", 0.125, 0.125, 0.1258], ["As", 0.375, 0.375, 0.1258], ["P", 0.125, 0.625, 0.1258], ["As", 0.375, 0.875, 0.1258], ["P", 0.625, 0.125, 0.1258], ["As", 0.875, 0.375, 0.1258], ["P", 0.625, 0.625, 0.1258], ["As", 0.875, 0.875, 0.1258], ["Ga", 0.9996, 0.0073, 0.0827], ["Ga", 0.2465, 0.2485, 0.0856], ["Ga", 0.0055, 0.5024, 0.0829], ["Ga", 0.2462, 0.7499, 0.0831], ["Ga", 0.5108, 0.9944, 0.0834], ["Ga", 0.7493, 0.2472, 0.0833], ["Ga", 0.5046, 0.5013, 0.0844], ["Ga", 0.7504, 0.7487, 0.0805], ["P", 0.1382, 0.3819, 0.0439], ["As", 0.3726, 0.118, 0.0451], ["P", 0.1167, 0.8731, 0.0395], ["As", 0.3903, 0.6388, 0.0403], ["P", 0.6174, 0.3649, 0.0433], ["As", 0.8905, 0.1467, 0.037], ["P", 0.6375, 0.8872, 0.0371], ["As", 0.8792, 0.6167, 0.0356], ["Ga", 0.0451, 0.268, 0.994], ["Ga", 0.226, 0.0224, 0.0031], ["Ga", 0.9785, 0.7745, 0.9926], ["Ga", 0.2811, 0.4817, 0.0042], ["Ga", 0.4765, 0.2544, 0.0024], ["Ga", 0.7816, 0.006, 0.9959], ["Ga", 0.5447, 0.7433, 0.9945], ["Ga", 0.723, 0.4911, 0.0008], ["La", 0.5389, 0.6581, 0.6576], ["O", 0.7257, 0.036, 0.7668], ["O", 0.1215, 0.362, 0.8302], ["O", 0.1073, 0.6239, 0.8368], ["La", 0.7968, 0.5071, 0.6169], ["O", 0.9758, 0.1541, 0.7493], ["O", 0.1123, 0.3148, 0.6822], ["O", 0.2687, 0.7227, 0.8934], ["O", 0.3031, 0.402, 0.7399], ["O", 0.2157, 0.5554, 0.9602], ["Sc", 0.149, 0.7835, 0.8528], ["La", 0.9494, 0.8204, 0.656], ["O", 0.3252, 0.3621, 0.8877], ["O", 0.141, 0.143, 0.9783], ["La", 0.2543, 0.1499, 0.915], ["O", 0.262, 0.8542, 0.8104], ["La", 0.2244, 0.6172, 0.5863], ["O", 0.1322, 0.1231, 0.4356], ["La", 0.7508, 0.994, 0.4891], ["O", 0.5105, 0.4198, 0.4725], ["O", 0.8794, 0.8372, 0.7334], ["O", 0.4871, 0.8258, 0.6981], ["O", 0.2527, 0.1579, 0.7906], ["La", 0.3254, 0.3928, 0.8131], ["O", 0.9987, 0.8769, 0.8332], ["La", 0.5967, 0.0647, 0.9063], ["O", 0.4738, 0.8446, 0.6071], ["O", 0.6515, 0.6194, 0.4439], ["O", 0.2938, 0.2328, 0.6142], ["O", 0.6078, 0.572, 0.8848], ["La", 0.8993, 0.3068, 0.6991], ["O", 0.5448, 0.0005, 0.4698], ["La", 0.55, 0.0328, 0.7052], ["O", 0.88, 0.3017, 0.6234], ["La", 0.7751, 0.8584, 0.815], ["La", 0.278, 0.8412, 0.6717], ["O", 0.4748, 0.7828, 0.9458], ["O", 0.9168, 0.4985, 0.8853], ["O", 0.3441, 0.0325, 0.6732], ["La", 0.555, 0.3949, 0.7288], ["O", 0.583, 0.7747, 0.8179], ["O", 0.861, 0.7714, 0.536], ["O", 0.7603, 0.7042, 0.6528], ["La", 0.1679, 0.0934, 0.506], ["O", 0.791, 0.1119, 0.6848], ["O", 0.5123, 0.334, 0.5601], ["La", 0.517, 0.3941, 0.9186], ["O", 0.9753, 0.9829, 0.4738], ["O", 0.0338, 0.3365, 0.9433], ["O", 0.5702, 0.14, 0.6315], ["La", 0.173, 0.5178, 0.7025], ["O", 0.2543, 0.7078, 0.7266], ["La", 0.9597, 0.4944, 0.8129], ["O", 0.4084, 0.0492, 0.8675], ["O", 0.6151, 0.6026, 0.5947], ["La", 0.7901, 0.6346, 0.92], ["O", 0.7121, 0.1967, 0.4707], ["La", 0.8087, 0.6177, 0.7243], ["La", 0.6881, 0.8195, 0.5838], ["La", 0.7015, 0.203, 0.813], ["O", 0.7432, 0.4221, 0.9499], ["O", 0.0755, 0.0993, 0.8842], ["O", 0.1308, 0.7475, 0.6287], ["O", 0.2805, 0.9709, 0.9531], ["La", 0.4971, 0.2163, 0.498], ["O", 0.0689, 0.4797, 0.5732], ["La", 0.2582, 0.7637, 0.9601], ["O", 0.3673, 0.8613, 0.4392], ["O", 0.0186, 0.5683, 0.4703], ["O", 0.4218, 0.5857, 0.8192], ["O", 0.642, 0.26, 0.8821], ["La", 0.918, 0.9505, 0.9056], ["O", 0.7611, 0.0442, 0.8569], ["La", 0.9489, 0.4085, 0.5149], ["O", 0.3913, 0.3818, 0.98], ["La", 0.4702, 0.7344, 0.8758], ["O", 0.678, 0.0157, 0.5531], ["O", 0.8076, 0.6445, 0.7982], ["O", 0.0981, 0.9063, 0.701], ["Sc", 0.8644, 0.0249, 0.7306], ["O", 0.8143, 0.7978, 0.4564], ["La", 0.8526, 0.2991, 0.9076], ["O", 0.4631, 0.2276, 0.7043], ["La", 0.0816, 0.7933, 0.7608], ["O", 0.3687, 0.0563, 0.5333], ["La", 0.0229, 0.7825, 0.4918], ["O", 0.7747, 0.0807, 0.9447], ["O", 0.5813, 0.6065, 0.7364], ["O", 0.0396, 0.7579, 0.9399], ["La", 0.2584, 0.1902, 0.7152], ["O", 0.776, 0.5134, 0.5299], ["La", 0.4662, 0.3406, 0.6272], ["O", 0.4529, 0.982, 0.7657], ["O", 0.6447, 0.6226, 0.9773], ["La", 0.6291, 0.546, 0.8146], ["La", 0.1387, 0.4904, 0.901], ["O", 0.345, 0.5404, 0.6408], ["O", 0.6082, 0.749, 0.5202], ["La", 0.0966, 0.2966, 0.6062], ["La", 0.4123, 0.0468, 0.602], ["O", 0.7727, 0.8082, 0.8861], ["O", 0.3028, 0.2417, 0.4732], ["O", 0.1899, 0.8715, 0.5153], ["O", 0.0423, 0.2254, 0.5423], ["O", 0.5414, 0.3505, 0.7987], ["La", 0.5324, 0.5324, 0.5338], ["O", 0.8923, 0.369, 0.445], ["O", 0.3575, 0.6495, 0.536], ["O", 0.0255, 0.5942, 0.7478], ["O", 0.8745, 0.2913, 0.8335], ["O", 0.77, 0.407, 0.7482], ["La", 0.0497, 0.1684, 0.8181], ["La", 0.4372, 0.7553, 0.7644], ["Sc", 0.7544, 0.6729, 0.4988], ["O", 0.921, 0.5111, 0.6749], ["O", 0.8593, 0.8739, 0.9739], ["O", 0.504, 0.1932, 0.951], ["La", 0.7657, 0.1263, 0.6106], ["La", 0.4048, 0.8486, 0.512], ["O", 0.633, 0.4462, 0.6618], ["Sc", 0.3486, 0.0186, 0.8112], ["O", 0.8478, 0.9402, 0.6162]]}, "structure_after_r2scan": {"lattice_angstrom": [[11.115, 0.0, 0.0], [0.0, 11.115, 0.0], [0.0, 0.0, 33.128]], "sites_fractional": [["Ga", 0.0087, 0.0191, 0.4199], ["Ga", 0.2369, 0.2385, 0.4218], ["Ga", 0.9799, 0.4908, 0.4232], ["Ga", 0.2756, 0.7735, 0.4044], ["Ga", 0.4753, 0.9679, 0.4217], ["Ga", 0.7649, 0.2706, 0.4253], ["Ga", 0.5418, 0.497, 0.4271], ["Ga", 0.7306, 0.7337, 0.4126], ["P", 0.1241, 0.379, 0.3819], ["As", 0.3784, 0.1244, 0.3799], ["P", 0.1156, 0.8753, 0.3769], ["As", 0.3845, 0.6061, 0.3809], ["P", 0.6323, 0.3719, 0.3786], ["As", 0.8664, 0.1259, 0.3791], ["P", 0.615, 0.872, 0.3766], ["As", 0.8765, 0.621, 0.3754], ["Ga", 0.0044, 0.2506, 0.3381], ["Ga", 0.2473, 0.0045, 0.3361], ["Ga", 0.0029, 0.7468, 0.3344], ["Ga", 0.2431, 0.4969, 0.337], ["Ga", 0.5064, 0.2486, 0.3369], ["Ga", 0.7418, 0.9988, 0.3362], ["Ga", 0.5001, 0.7431, 0.3353], ["Ga", 0.7446, 0.4974, 0.3351], ["P", 0.125, 0.125, 0.2936], ["As", 0.375, 0.375, 0.2936], ["P", 0.125, 0.625, 0.2936], ["As", 0.375, 0.875, 0.2936], ["P", 0.625, 0.125, 0.2936], ["As", 0.875, 0.375, 0.2936], ["P", 0.625, 0.625, 0.2936], ["As", 0.875, 0.875, 0.2936], ["Ga", 0.0044, 0.0, 0.2516], ["Ga", 0.2456, 0.25, 0.2516], ["Ga", 0.0044, 0.5, 0.2516], ["Ga", 0.2456, 0.75, 0.2516], ["Ga", 0.5044, 0.0, 0.2516], ["Ga", 0.7456, 0.25, 0.2516], ["Ga", 0.5044, 0.5, 0.2516], ["Ga", 0.7456, 0.75, 0.2516], ["P", 0.125, 0.375, 0.2097], ["As", 0.375, 0.125, 0.2097], ["P", 0.125, 0.875, 0.2097], ["As", 0.375, 0.625, 0.2097], ["P", 0.625, 0.375, 0.2097], ["As", 0.875, 0.125, 0.2097], ["P", 0.625, 0.875, 0.2097], ["As", 0.875, 0.625, 0.2097], ["Ga", 0.0044, 0.25, 0.1678], ["Ga", 0.2456, 0.0, 0.1678], ["Ga", 0.0044, 0.75, 0.1678], ["Ga", 0.2456, 0.5, 0.1678], ["Ga", 0.5044, 0.25, 0.1678], ["Ga", 0.7456, 0.0, 0.1678], ["Ga", 0.5044, 0.75, 0.1678], ["Ga", 0.7456, 0.5, 0.1678], ["P", 0.125, 0.125, 0.1258], ["As", 0.375, 0.375, 0.1258], ["P", 0.125, 0.625, 0.1258], ["As", 0.375, 0.875, 0.1258], ["P", 0.625, 0.125, 0.1258], ["As", 0.875, 0.375, 0.1258], ["P", 0.625, 0.625, 0.1258], ["As", 0.875, 0.875, 0.1258], ["Ga", 0.998, 0.0074, 0.0828], ["Ga", 0.2447, 0.249, 0.0858], ["Ga", 0.0026, 0.5055, 0.0826], ["Ga", 0.2413, 0.7531, 0.0832], ["Ga", 0.508, 0.9986, 0.0843], ["Ga", 0.7471, 0.2482, 0.0831], ["Ga", 0.5037, 0.501, 0.0846], ["Ga", 0.7509, 0.7485, 0.0801], ["P", 0.1312, 0.3794, 0.0454], ["As", 0.3684, 0.1178, 0.0452], ["P", 0.1093, 0.874, 0.039], ["As", 0.3838, 0.6384, 0.0426], ["P", 0.6113, 0.362, 0.0434], ["As", 0.8852, 0.1423, 0.0372], ["P", 0.6347, 0.8914, 0.0398], ["As", 0.8769, 0.6176, 0.0337], ["Ga", 0.0335, 0.2659, 0.9955], ["Ga", 0.2191, 0.0248, 0.0033], ["Ga", 0.9704, 0.7792, 0.9885], ["Ga", 0.2698, 0.4846, 0.0065], ["Ga", 0.465, 0.2558, 0.001], ["Ga", 0.7708, 0.004, 0.9955], ["Ga", 0.5321, 0.7521, 0.9998], ["Ga", 0.7093, 0.4967, 0.0019], ["La", 0.509, 0.6599, 0.6582], ["O", 0.6663, 0.0326, 0.7669], ["O", 0.0844, 0.3657, 0.8376], ["O", 0.0886, 0.6199, 0.8467], ["La", 0.7706, 0.5105, 0.6188], ["O", 0.8914, 0.1648, 0.7613], ["O", 0.064, 0.3073, 0.6877], ["O", 0.2645, 0.7257, 0.8963], ["O", 0.2567, 0.4002, 0.7407], ["O", 0.1927, 0.5569, 0.9645], ["Sc", 0.1193, 0.7801, 0.8643], ["La", 0.9084, 0.8279, 0.6616], ["O", 0.2959, 0.3554, 0.8902], ["O", 0.1425, 0.1525, 0.9793], ["La", 0.2427, 0.1422, 0.914], ["O", 0.2134, 0.8597, 0.8172], ["La", 0.1924, 0.6229, 0.5901], ["O", 0.1273, 0.1209, 0.4349], ["La", 0.7398, 0.9986, 0.4879], ["O", 0.499, 0.4225, 0.473], ["O", 0.8339, 0.8356, 0.7426], ["O", 0.4417, 0.8312, 0.6934], ["O", 0.2092, 0.1625, 0.7951], ["La", 0.2838, 0.3901, 0.8134], ["O", 0.9544, 0.8528, 0.8416], ["La", 0.587, 0.074, 0.9035], ["O", 0.4506, 0.8598, 0.5916], ["O", 0.6484, 0.616, 0.4424], ["O", 0.26, 0.2441, 0.6157], ["O", 0.5653, 0.5882, 0.8865], ["La", 0.8506, 0.3055, 0.7013], ["O", 0.5318, 0.0049, 0.4713], ["La", 0.5091, 0.0383, 0.7052], ["O", 0.8412, 0.3031, 0.6257], ["La", 0.7318, 0.8617, 0.8157], ["La", 0.2255, 0.8552, 0.68], ["O", 0.4641, 0.7908, 0.9514], ["O", 0.8835, 0.5175, 0.8928], ["O", 0.2956, 0.0428, 0.6728], ["La", 0.5033, 0.4074, 0.7314], ["O", 0.5409, 0.7759, 0.8159], ["O", 0.8395, 0.7711, 0.5364], ["O", 0.7324, 0.7054, 0.657], ["La", 0.1509, 0.0994, 0.5066], ["O", 0.7557, 0.1026, 0.6868], ["O", 0.4941, 0.3332, 0.5617], ["La", 0.4875, 0.3992, 0.9174], ["O", 0.9661, 0.9845, 0.4728], ["O", 0.0043, 0.3354, 0.9464], ["O", 0.5329, 0.1315, 0.6334], ["La", 0.1183, 0.5216, 0.7053], ["O", 0.2049, 0.7117, 0.7314], ["La", 0.9262, 0.5103, 0.8208], ["O", 0.3971, 0.0235, 0.8662], ["O", 0.5927, 0.6045, 0.5962], ["La", 0.7417, 0.6542, 0.92], ["O", 0.7002, 0.2, 0.4697], ["La", 0.7702, 0.617, 0.7285], ["La", 0.6655, 0.8224, 0.5814], ["La", 0.6841, 0.2205, 0.8071], ["O", 0.7012, 0.4347, 0.9498], ["O", 0.0599, 0.0879, 0.8846], ["O", 0.0922, 0.7433, 0.6387], ["O", 0.2685, 0.9691, 0.9537], ["La", 0.4831, 0.2157, 0.4994], ["O", 0.0362, 0.4829, 0.5787], ["La", 0.2508, 0.762, 0.9625], ["O", 0.3566, 0.8603, 0.4408], ["O", 0.0051, 0.5713, 0.4719], ["O", 0.3827, 0.5747, 0.8054], ["O", 0.6173, 0.2695, 0.8811], ["La", 0.8956, 0.9594, 0.9027], ["O", 0.767, 0.0625, 0.8543], ["La", 0.93, 0.4115, 0.5163], ["O", 0.3869, 0.3926, 0.9826], ["La", 0.4565, 0.7847, 0.8799], ["O", 0.6704, 0.0223, 0.5512], ["O", 0.7639, 0.6458, 0.8043], ["O", 0.0474, 0.9245, 0.7111], ["Sc", 0.8168, 0.0226, 0.7352], ["O", 0.8014, 0.7989, 0.4574], ["La", 0.8201, 0.315, 0.9099], ["O", 0.4291, 0.2354, 0.7043], ["La", 0.0416, 0.7956, 0.7694], ["O", 0.3484, 0.0651, 0.5336], ["La", 0.0058, 0.7855, 0.4945], ["O", 0.7554, 0.0867, 0.9464], ["O", 0.5473, 0.6192, 0.7332], ["O", 0.0366, 0.7757, 0.9357], ["La", 0.2229, 0.1944, 0.7177], ["O", 0.7575, 0.514, 0.5318], ["La", 0.4377, 0.3431, 0.6285], ["O", 0.3809, 0.9824, 0.7603], ["O", 0.6406, 0.6388, 0.9836], ["La", 0.5829, 0.5476, 0.8173], ["La", 0.1118, 0.486, 0.9057], ["O", 0.3187, 0.5423, 0.6411], ["O", 0.587, 0.7407, 0.5195], ["La", 0.0626, 0.2972, 0.6094], ["La", 0.3697, 0.0502, 0.6031], ["O", 0.6896, 0.8402, 0.8888], ["O", 0.2895, 0.246, 0.4738], ["O", 0.1689, 0.8777, 0.5213], ["O", 0.0222, 0.231, 0.5435], ["O", 0.5019, 0.3445, 0.8003], ["La", 0.5065, 0.5325, 0.5352], ["O", 0.8846, 0.3699, 0.4451], ["O", 0.3306, 0.6469, 0.5408], ["O", 0.9853, 0.595, 0.7548], ["O", 0.8408, 0.318, 0.8373], ["O", 0.7195, 0.4035, 0.7522], ["La", 0.0081, 0.1793, 0.8228], ["La", 0.3966, 0.7523, 0.7633], ["Sc", 0.7366, 0.6694, 0.4987], ["O", 0.8924, 0.51, 0.6807], ["O", 0.8429, 0.8706, 0.9716], ["O", 0.4755, 0.193, 0.9491], ["La", 0.7299, 0.1254, 0.6118], ["La", 0.3855, 0.8498, 0.5179], ["O", 0.6031, 0.4474, 0.665], ["Sc", 0.3055, 0.0166, 0.8118], ["O", 0.8187, 0.94, 0.6177]]}, "definitions": "The barrier for holes is the channel's valence edge less the insulator's, and that for electrons is the insulator's conduction edge less the channel's. By our own rule, the glass's valence edge passes over one filled level for every 20 anions, which in oxides usually puts it 0.2 to 0.7 eV under the highest, and with nitrogen can put it further. Its conduction edge passes over up to as many empty levels that are spread over fewer than ten atoms.", "run_times": ["r²SCAN and HSE06 on the channel's crystal in our DFT code (8 atoms): 49 s on 16 vCPUs (AMD EPYC).", "melt, quench and vibrations of the glass with PET-MAD, 6 runs (95 atoms): 1,626 to 1,825 s each on 4 vCPUs (AMD EPYC).", "r²SCAN relaxation of the glass in our DFT code, 6 runs (95 atoms): 167 to 710 s each on 16 vCPUs (AMD EPYC, Intel Xeon).", "levels of the glass in our DFT code, once with HSE06 and twice with dielectric-dependent PBE0, 6 runs (95 atoms): 281 to 521 s each on 16 vCPUs (AMD EPYC).", "melt and quench of the insulator on the channel with PET-MAD, 10 runs (210 atoms): 858 to 1,467 s each on 16 vCPUs (AMD EPYC).", "r²SCAN relaxation of the stack in our DFT code, 10 runs (210 atoms): 253 to 633 s each on 16 vCPUs (AMD EPYC, Intel Xeon)."]}